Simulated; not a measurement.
{"formula": "Sc3Rh4Sn", "space_group": "R-3m", "property": "Bader charges", "method": {"name": "r²SCAN, with Bader's analysis of the density", "program": "our DFT code", "known_error": "In our tests on over 100 crystals, our DFT code's and VASP's mean charges of an element differed by 0.01 e in the median, and by about 0.3 e at most, in perchlorates, where our DFT code's match a calculation with all the electrons."}, "notes": ["Sites are numbered by element in the order of the structure's list, and are given only where an element's atoms differ by 0.05 e or more.", "A Bader charge is not an oxidation state: in a salt it's usually smaller, and in an alloy it also counts how the atoms share the space.", "Our own script averages the atoms' charges, and gives any maximum of the density on a bond between two like atoms of a non-metal or metalloid to those atoms.", "Electrons between the atoms, as in an electride, count as an atom's unless the density has a maximum there.", "The values leave out spin–orbit coupling."], "structure": {"cell": {"a": 4.53, "c": 22.257}, "sites": [["Sc", "3a", 0, 0, 0], ["Sc", "6c", 0, 0, 0.2482], ["Rh", "6c", 0, 0, 0.1232], ["Rh", "6c", 0, 0, 0.3744], ["Sn", "3b", 0, 0, 0.5]], "relaxed_in": "r²SCAN", "starting_structure": "a calculated one from the Alexandria database"}, "values": {"mean_charges_e": {"Sc": 1.59, "Rh": -1.27, "Sn": 0.32}, "charges_of_unlike_sites_e": {"Rh1": -1.18, "Rh2": -1.36}, "mean_basin_volumes_Å3": {"Sc": 9.9, "Rh": 21.1, "Sn": 17.6}}, "ground_state": {"method": "r²SCAN", "program": "our DFT code", "energy_above_hull_meV_per_atom": 17, "magnetic_order": "none"}, "run_times": {"this_property": ["Our DFT code, r²SCAN single point with Bader charges (8 atoms, 864 k-points, spin-polarised): 40 s on 16 vCPUs (AMD EPYC)."]}}